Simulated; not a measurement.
{"material": "amorphous Zr₀.₈La₀.₂O₁.₉ on 4H-SiC", "family": "amorphous insulators on GaN and silicon carbide", "design": {"channel": "4H-SiC", "host": "Zr", "guest": "La", "share": 0.2, "nitrogen": 0}, "what": "one periodic stack of amorphous Zr₀.₈La₀.₂O₁.₉ and 4H-SiC(0001), with two interfaces", "formula": "La6Zr24C120H24O69Si120", "method": "Quenched from the melt with the learned potential PET-MAD, and partly relaxed in r²SCAN with the channel's inner planes held. The barriers use this stack's line-up, HSE06 edges for the channel, and dielectric-dependent PBE0 edges for the vibrating glass. The channel is two mirrored halves, whose backs are capped with hydrogen and face each other across a gap.", "check_against_measurements": {"summary": "Barriers for holes were compared with 18 photoemission values from three groups, mostly of simple oxides on GaN. A change of insulator within one group's values was 0.63 eV off, against 1.03 eV for predicting no change, but among the metal oxides alone it was hardly better than predicting no change. Barriers for electrons failed the same check (1.6 eV off, no better than no change), and oxynitrides, the interface's own dipole and the other properties are unchecked.", "properties": {"barrier for holes": {"bar": "missed, with an error in a change of 0.63 eV, where 0.5 was allowed and predicting no change gives 1.03", "least_change_taken_as_resolved": "0.65 eV"}}, "failed": {"barrier for electrons": "an error in a change of 1.63 eV, against a bar of 0.50 and 1.60 for predicting no change"}}, "known_limit": "Against 12 measured cases on GaN and SiC, ten of this method's conduction edges were within about 0.8 eV, as often high as low. MgO's was about 3 eV too low, and that of an oxide of Al and Ti 1.5 eV too high. So a change in the barrier for electrons between insulators was no better than predicting none.", "caveats": ["By our own rule, a cell is partly crystallised if its cations' strongest Bragg peak is over half a perfect crystal's. Glassy ones have 0.15 to 0.4 of it, and some lie between.", "The hybrid's gaps of these glasses can miss those of real films by about 2 eV either way. Silica's is 9.9 eV against a measured 8.9 (Afanas'ev and Stesmans, 2000), and MgO's barriers on GaN are 2.3 eV for holes and 0.1 for electrons, against a measured 1.2 and 2.8 (Supardan and colleagues, 2019)."], "quench_ps": 13.8, "partly_crystallised": false, "strongest_bragg_peak_of_the_cations": 0.443, "barriers_ev": {"electrons": 0.058, "holes": 2.516}, "r2scan_gap_at_one_k_point_ev": 2.233, "largest_force_left_ev_angstrom": 0.067, "structure_from_learned_potential": {"lattice_angstrom": [[9.228, 5.328, 0.0], [-9.228, 5.328, 0.0], [0.0, 0.0, 43.273]], "sites_fractional": [["Si", 0.9962, 0.4948, 0.6319], ["Si", 0.1627, 0.8275, 0.632], ["Si", 0.0038, 0.999, 0.6348], ["Si", 0.1633, 0.331, 0.6347], ["Si", 0.33, 0.6643, 0.6332], ["Si", 0.3321, 0.163, 0.6335], ["Si", 0.4985, 0.4974, 0.6337], ["Si", 0.6609, 0.8322, 0.6335], ["Si", 0.4966, 0.9955, 0.6326], ["Si", 0.6641, 0.3342, 0.633], ["Si", 0.8339, 0.6678, 0.6312], ["Si", 0.8324, 0.1676, 0.6341], ["C", 0.1633, 0.6619, 0.6183], ["C", 0.3307, 0.9959, 0.6186], ["C", 0.1669, 0.1669, 0.6196], ["C", 0.3309, 0.4974, 0.6199], ["C", 0.4962, 0.8307, 0.6181], ["C", 0.4977, 0.331, 0.6187], ["C", 0.6644, 0.6664, 0.619], ["C", 0.8332, 0.9995, 0.6207], ["C", 0.6645, 0.1655, 0.6194], ["C", 0.8312, 0.4982, 0.6182], ["C", 0.0003, 0.8338, 0.6176], ["C", 0.998, 0.3299, 0.6185], ["Si", 0.1662, 0.6659, 0.5749], ["Si", 0.3328, 0.9993, 0.5751], ["Si", 0.1666, 0.1668, 0.5757], ["Si", 0.3327, 0.4992, 0.5757], ["Si", 0.4993, 0.8328, 0.5749], ["Si", 0.4994, 0.3329, 0.5752], ["Si", 0.6659, 0.6667, 0.5752], ["Si", 0.8336, 0.0002, 0.576], ["Si", 0.6664, 0.1665, 0.5753], ["Si", 0.8327, 0.4994, 0.5748], ["Si", 0.0003, 0.834, 0.5747], ["Si", 0.9997, 0.3323, 0.5751], ["C", 0.1667, 0.5, 0.5607], ["C", 0.3333, 0.8333, 0.5607], ["C", 0.1667, 1.0, 0.5607], ["C", 0.3333, 0.3333, 0.5607], ["C", 0.5, 0.6667, 0.5607], ["C", 0.5, 0.1667, 0.5607], ["C", 0.6667, 0.5, 0.5607], ["C", 0.8333, 0.8333, 0.5607], ["C", 0.6667, 1.0, 0.5607], ["C", 0.8333, 0.3333, 0.5607], ["C", 0.0, 0.6667, 0.5607], ["C", 0.0, 0.1667, 0.5607], ["Si", 0.1667, 0.5, 0.5169], ["Si", 0.3333, 0.8333, 0.5169], ["Si", 0.1667, 1.0, 0.5169], ["Si", 0.3333, 0.3333, 0.5169], ["Si", 0.5, 0.6667, 0.5169], ["Si", 0.5, 0.1667, 0.5169], ["Si", 0.6667, 0.5, 0.5169], ["Si", 0.8333, 0.8333, 0.5169], ["Si", 0.6667, 1.0, 0.5169], ["Si", 0.8333, 0.3333, 0.5169], ["Si", 0.0, 0.6667, 0.5169], ["Si", 0.0, 0.1667, 0.5169], ["C", 0.1667, 0.6667, 0.5023], ["C", 0.3333, 0.0, 0.5023], ["C", 0.1667, 0.1667, 0.5023], ["C", 0.3333, 0.5, 0.5023], ["C", 0.5, 0.8333, 0.5023], ["C", 0.5, 0.3333, 0.5023], ["C", 0.6667, 0.6667, 0.5023], ["C", 0.8333, 0.0, 0.5023], ["C", 0.6667, 0.1667, 0.5023], ["C", 0.8333, 0.5, 0.5023], ["C", 0.0, 0.8333, 0.5023], ["C", 0.0, 0.3333, 0.5023], ["Si", 0.1667, 0.6667, 0.4587], ["Si", 0.3333, 0.0, 0.4587], ["Si", 0.1667, 0.1667, 0.4587], ["Si", 0.3333, 0.5, 0.4587], ["Si", 0.5, 0.8333, 0.4587], ["Si", 0.5, 0.3333, 0.4587], ["Si", 0.6667, 0.6667, 0.4587], ["Si", 0.8333, 0.0, 0.4587], ["Si", 0.6667, 0.1667, 0.4587], ["Si", 0.8333, 0.5, 0.4587], ["Si", 0.0, 0.8333, 0.4587], ["Si", 0.0, 0.3333, 0.4587], ["C", 1.0, 0.5, 0.4443], ["C", 0.1667, 0.8333, 0.4443], ["C", 0.0, 0.0, 0.4443], ["C", 0.1667, 0.3333, 0.4443], ["C", 0.3333, 0.6667, 0.4443], ["C", 0.3333, 0.1667, 0.4443], ["C", 0.5, 0.5, 0.4443], ["C", 0.6667, 0.8333, 0.4443], ["C", 0.5, 1.0, 0.4443], ["C", 0.6667, 0.3333, 0.4443], ["C", 0.8333, 0.6667, 0.4443], ["C", 0.8333, 0.1667, 0.4443], ["Si", 1.0, 0.5, 0.4005], ["Si", 0.1667, 0.8333, 0.4005], ["Si", 0.0, 0.0, 0.4005], ["Si", 0.1667, 0.3333, 0.4005], ["Si", 0.3333, 0.6667, 0.4005], ["Si", 0.3333, 0.1667, 0.4005], ["Si", 0.5, 0.5, 0.4005], ["Si", 0.6667, 0.8333, 0.4005], ["Si", 0.5, 1.0, 0.4005], ["Si", 0.6667, 0.3333, 0.4005], ["Si", 0.8333, 0.6667, 0.4005], ["Si", 0.8333, 0.1667, 0.4005], ["C", 0.1667, 0.6667, 0.386], ["C", 0.3333, 0.0, 0.386], ["C", 0.1667, 0.1667, 0.386], ["C", 0.3333, 0.5, 0.386], ["C", 0.5, 0.8333, 0.386], ["C", 0.5, 0.3333, 0.386], ["C", 0.6667, 0.6667, 0.386], ["C", 0.8333, 0.0, 0.386], ["C", 0.6667, 0.1667, 0.386], ["C", 0.8333, 0.5, 0.386], ["C", 0.0, 0.8333, 0.386], ["C", 0.0, 0.3333, 0.386], ["H", 0.1667, 0.6667, 0.3612], ["H", 0.3333, 0.0, 0.3612], ["H", 0.1667, 0.1667, 0.3612], ["H", 0.3333, 0.5, 0.3612], ["H", 0.5, 0.8333, 0.3612], ["H", 0.5, 0.3333, 0.3612], ["H", 0.6667, 0.6667, 0.3612], ["H", 0.8333, 0.0, 0.3612], ["H", 0.6667, 0.1667, 0.3612], ["H", 0.8333, 0.5, 0.3612], ["H", 0.0, 0.8333, 0.3612], ["H", 0.0, 0.3333, 0.3612], ["Si", 0.996, 0.5043, 0.9998], ["Si", 0.1629, 0.8369, 0.9982], ["Si", 0.9963, 0.0047, 0.9999], ["Si", 0.1685, 0.3344, 0.0006], ["Si", 0.3299, 0.6671, 0.9979], ["Si", 0.3324, 0.1656, 0.9994], ["Si", 0.4973, 0.5016, 0.001], ["Si", 0.6657, 0.8382, 0.9994], ["Si", 0.5042, 0.0037, 0.9986], ["Si", 0.663, 0.3368, 0.9997], ["Si", 0.8327, 0.6702, 0.0001], ["Si", 0.8384, 0.1775, 0.0002], ["C", 0.1648, 0.6704, 0.0127], ["C", 0.3333, 0.9998, 0.0132], ["C", 0.1664, 0.1662, 0.0143], ["C", 0.3327, 0.5038, 0.0146], ["C", 0.4973, 0.8339, 0.0135], ["C", 0.4968, 0.3339, 0.0145], ["C", 0.6659, 0.67, 0.0138], ["C", 0.8314, 0.0052, 0.0143], ["C", 0.6676, 0.172, 0.0138], ["C", 0.8301, 0.5022, 0.0145], ["C", 0.9984, 0.8371, 0.0141], ["C", 0.0036, 0.3412, 0.0148], ["Si", 0.1667, 0.6675, 0.0574], ["Si", 0.3332, 0.9996, 0.0575], ["Si", 0.1667, 0.1663, 0.0581], ["Si", 0.3332, 0.5011, 0.0581], ["Si", 0.4992, 0.8332, 0.0576], ["Si", 0.4992, 0.3331, 0.0582], ["Si", 0.6666, 0.6674, 0.058], ["Si", 0.8329, 0.0009, 0.058], ["Si", 0.6667, 0.1675, 0.0578], ["Si", 0.8327, 0.5001, 0.0582], ["Si", 0.0, 0.8341, 0.0579], ["Si", 0.0007, 0.3349, 0.0582], ["C", 0.1667, 0.5, 0.0726], ["C", 0.3333, 0.8333, 0.0726], ["C", 0.1667, 1.0, 0.0726], ["C", 0.3333, 0.3333, 0.0726], ["C", 0.5, 0.6667, 0.0726], ["C", 0.5, 0.1667, 0.0726], ["C", 0.6667, 0.5, 0.0726], ["C", 0.8333, 0.8333, 0.0726], ["C", 0.6667, 1.0, 0.0726], ["C", 0.8333, 0.3333, 0.0726], ["C", 0.0, 0.6667, 0.0726], ["C", 0.0, 0.1667, 0.0726], ["Si", 0.1667, 0.5, 0.1164], ["Si", 0.3333, 0.8333, 0.1164], ["Si", 0.1667, 1.0, 0.1164], ["Si", 0.3333, 0.3333, 0.1164], ["Si", 0.5, 0.6667, 0.1164], ["Si", 0.5, 0.1667, 0.1164], ["Si", 0.6667, 0.5, 0.1164], ["Si", 0.8333, 0.8333, 0.1164], ["Si", 0.6667, 1.0, 0.1164], ["Si", 0.8333, 0.3333, 0.1164], ["Si", 0.0, 0.6667, 0.1164], ["Si", 0.0, 0.1667, 0.1164], ["C", 0.1667, 0.6667, 0.1309], ["C", 0.3333, 0.0, 0.1309], ["C", 0.1667, 0.1667, 0.1309], ["C", 0.3333, 0.5, 0.1309], ["C", 0.5, 0.8333, 0.1309], ["C", 0.5, 0.3333, 0.1309], ["C", 0.6667, 0.6667, 0.1309], ["C", 0.8333, 0.0, 0.1309], ["C", 0.6667, 0.1667, 0.1309], ["C", 0.8333, 0.5, 0.1309], ["C", 0.0, 0.8333, 0.1309], ["C", 0.0, 0.3333, 0.1309], ["Si", 0.1667, 0.6667, 0.1746], ["Si", 0.3333, 0.0, 0.1746], ["Si", 0.1667, 0.1667, 0.1746], ["Si", 0.3333, 0.5, 0.1746], ["Si", 0.5, 0.8333, 0.1746], ["Si", 0.5, 0.3333, 0.1746], ["Si", 0.6667, 0.6667, 0.1746], ["Si", 0.8333, 0.0, 0.1746], ["Si", 0.6667, 0.1667, 0.1746], ["Si", 0.8333, 0.5, 0.1746], ["Si", 0.0, 0.8333, 0.1746], ["Si", 0.0, 0.3333, 0.1746], ["C", 1.0, 0.5, 0.189], ["C", 0.1667, 0.8333, 0.189], ["C", 0.0, 0.0, 0.189], ["C", 0.1667, 0.3333, 0.189], ["C", 0.3333, 0.6667, 0.189], ["C", 0.3333, 0.1667, 0.189], ["C", 0.5, 0.5, 0.189], ["C", 0.6667, 0.8333, 0.189], ["C", 0.5, 1.0, 0.189], ["C", 0.6667, 0.3333, 0.189], ["C", 0.8333, 0.6667, 0.189], ["C", 0.8333, 0.1667, 0.189], ["Si", 1.0, 0.5, 0.2327], ["Si", 0.1667, 0.8333, 0.2327], ["Si", 0.0, 0.0, 0.2327], ["Si", 0.1667, 0.3333, 0.2327], ["Si", 0.3333, 0.6667, 0.2327], ["Si", 0.3333, 0.1667, 0.2327], ["Si", 0.5, 0.5, 0.2327], ["Si", 0.6667, 0.8333, 0.2327], ["Si", 0.5, 1.0, 0.2327], ["Si", 0.6667, 0.3333, 0.2327], ["Si", 0.8333, 0.6667, 0.2327], ["Si", 0.8333, 0.1667, 0.2327], ["C", 0.1667, 0.6667, 0.2473], ["C", 0.3333, 0.0, 0.2473], ["C", 0.1667, 0.1667, 0.2473], ["C", 0.3333, 0.5, 0.2473], ["C", 0.5, 0.8333, 0.2473], ["C", 0.5, 0.3333, 0.2473], ["C", 0.6667, 0.6667, 0.2473], ["C", 0.8333, 0.0, 0.2473], ["C", 0.6667, 0.1667, 0.2473], ["C", 0.8333, 0.5, 0.2473], ["C", 0.0, 0.8333, 0.2473], ["C", 0.0, 0.3333, 0.2473], ["H", 0.1667, 0.6667, 0.272], ["H", 0.3333, 0.0, 0.272], ["H", 0.1667, 0.1667, 0.272], ["H", 0.3333, 0.5, 0.272], ["H", 0.5, 0.8333, 0.272], ["H", 0.5, 0.3333, 0.272], ["H", 0.6667, 0.6667, 0.272], ["H", 0.8333, 0.0, 0.272], ["H", 0.6667, 0.1667, 0.272], ["H", 0.8333, 0.5, 0.272], ["H", 0.0, 0.8333, 0.272], ["H", 0.0, 0.3333, 0.272], ["O", 0.0215, 0.0167, 0.8456], ["O", 0.3444, 0.164, 0.9609], ["O", 0.8424, 0.6732, 0.9617], ["O", 0.6207, 0.9839, 0.7244], ["O", 0.0573, 0.5319, 0.7255], ["O", 0.8037, 0.8423, 0.9075], ["O", 0.8529, 0.3586, 0.906], ["O", 0.8111, 0.2563, 0.7303], ["O", 0.6667, 0.8731, 0.7785], ["Zr", 0.9819, 0.6425, 0.7002], ["O", 0.9901, 0.4862, 0.67], ["O", 0.1179, 0.6858, 0.7816], ["O", 0.3851, 0.5387, 0.8043], ["O", 0.3314, 0.1453, 0.6709], ["Zr", 0.836, 0.8839, 0.8116], ["Zr", 0.7598, 0.683, 0.8761], ["Zr", 0.1452, 0.168, 0.8782], ["O", 0.9805, 0.5089, 0.9613], ["O", 0.5963, 0.5169, 0.8477], ["O", 0.3599, 0.7765, 0.8189], ["O", 0.5777, 0.6727, 0.7213], ["O", 0.1435, 0.9973, 0.9029], ["O", 0.7862, 0.5655, 0.7212], ["O", 0.0964, 0.5181, 0.8737], ["O", 0.8575, 0.2017, 0.963], ["Zr", 0.3966, 0.3791, 0.8293], ["O", 0.6601, 0.3346, 0.6715], ["O", 0.0733, 0.3241, 0.7518], ["Zr", 0.7778, 0.0777, 0.7581], ["O", 0.8846, 0.7157, 0.8366], ["O", 0.5325, 0.2372, 0.7256], ["O", 0.3033, 0.3365, 0.9072], ["O", 0.0358, 0.8303, 0.7211], ["O", 0.6856, 0.1139, 0.8558], ["La", 0.8251, 0.8386, 0.7063], ["O", 0.4057, 0.6607, 0.8708], ["O", 0.036, 0.4233, 0.8175], ["O", 0.6958, 0.8289, 0.8483], ["Zr", 0.0104, 0.3383, 0.7042], ["Zr", 0.9121, 0.3335, 0.8612], ["O", 0.923, 0.6758, 0.902], ["Zr", 0.0113, 0.4688, 0.7728], ["O", 0.5336, 0.8966, 0.9031], ["O", 0.0251, 0.9402, 0.7872], ["O", 0.6413, 0.5192, 0.91], ["O", 0.7164, 0.6675, 0.7892], ["La", 0.171, 0.9309, 0.831], ["O", 0.1531, 0.8135, 0.67], ["O", 0.9829, 0.0007, 0.9618], ["O", 0.2187, 0.3588, 0.8495], ["Zr", 0.9836, 0.857, 0.9326], ["O", 0.5426, 0.3112, 0.8086], ["O", 0.017, 0.9919, 0.6721], ["O", 0.6451, 0.8332, 0.6712], ["O", 0.6566, 0.3524, 0.9612], ["Zr", 0.5245, 0.8756, 0.8564], ["O", 0.3304, 0.1818, 0.8522], ["Zr", 0.244, 0.5632, 0.8394], ["O", 0.3893, 0.7048, 0.7495], ["O", 0.8314, 0.1866, 0.6728], ["Zr", 0.4568, 0.3337, 0.9319], ["O", 0.1434, 0.3306, 0.6726], ["O", 0.2742, 0.2421, 0.7929], ["O", 0.1745, 0.3296, 0.9636], ["O", 0.519, 0.0105, 0.961], ["Zr", 0.7461, 0.5144, 0.8131], ["La", 0.3567, 0.9663, 0.9236], ["O", 0.333, 0.6724, 0.671], ["Zr", 0.5843, 0.453, 0.7094], ["O", 0.3297, 0.8935, 0.7246], ["La", 0.5061, 0.6757, 0.9266], ["Zr", 0.4672, 0.7901, 0.7043], ["Zr", 0.224, 0.9879, 0.7029], ["Zr", 0.5303, 0.6405, 0.7685], ["O", 0.9035, 0.1023, 0.7955], ["O", 0.3994, 0.9797, 0.8604], ["O", 0.7637, 0.3904, 0.8488], ["Zr", 0.4244, 0.2181, 0.7669], ["O", 0.5148, 0.213, 0.9025], ["O", 0.4913, 0.4965, 0.9628], ["O", 0.236, 0.126, 0.7383], ["O", 0.818, 0.4333, 0.7806], ["O", 0.5012, 0.9911, 0.6711], ["La", 0.1011, 0.4221, 0.9286], ["Zr", 0.5468, 0.1987, 0.858], ["O", 0.8439, 0.6703, 0.6685], ["O", 0.5031, 0.4879, 0.6711], ["Zr", 0.3165, 0.8225, 0.7714], ["O", 0.9206, 0.0594, 0.7337], ["O", 0.322, 0.6568, 0.9593], ["Zr", 0.0902, 0.1398, 0.7688], ["O", 0.3617, 0.0199, 0.7871], ["O", 0.9814, 0.2095, 0.8897], ["La", 0.7657, 0.0504, 0.9246], ["O", 0.6632, 0.8417, 0.9615], ["Zr", 0.815, 0.4952, 0.9314], ["O", 0.1506, 0.8449, 0.9596], ["O", 0.4908, 0.4342, 0.7526], ["Zr", 0.6425, 0.1642, 0.6989]]}, "structure_after_r2scan": {"lattice_angstrom": [[9.228, 5.328, 0.0], [-9.228, 5.328, 0.0], [0.0, 0.0, 43.273]], "sites_fractional": [["Si", 0.9979, 0.4943, 0.6321], ["Si", 0.1638, 0.8269, 0.6321], ["Si", 0.0047, 0.9982, 0.6346], ["Si", 0.1655, 0.3307, 0.6346], ["Si", 0.3316, 0.6636, 0.6334], ["Si", 0.333, 0.1622, 0.634], ["Si", 0.4999, 0.4963, 0.6339], ["Si", 0.6622, 0.8312, 0.6335], ["Si", 0.4978, 0.9947, 0.633], ["Si", 0.6651, 0.333, 0.6334], ["Si", 0.835, 0.6666, 0.6315], ["Si", 0.8345, 0.167, 0.634], ["C", 0.1649, 0.6615, 0.6185], ["C", 0.332, 0.9955, 0.6189], ["C", 0.1681, 0.1662, 0.6197], ["C", 0.3328, 0.4972, 0.62], ["C", 0.4974, 0.8302, 0.6183], ["C", 0.4987, 0.33, 0.619], ["C", 0.6657, 0.6655, 0.6192], ["C", 0.8341, 0.9987, 0.6207], ["C", 0.6659, 0.1649, 0.6198], ["C", 0.8322, 0.4972, 0.6185], ["C", 0.001, 0.8326, 0.6178], ["C", 0.9997, 0.3298, 0.6186], ["Si", 0.1664, 0.6657, 0.5749], ["Si", 0.333, 0.9992, 0.5752], ["Si", 0.167, 0.1668, 0.5757], ["Si", 0.3331, 0.4992, 0.5757], ["Si", 0.4993, 0.8326, 0.575], ["Si", 0.4995, 0.3326, 0.5753], ["Si", 0.6662, 0.6665, 0.5753], ["Si", 0.8337, 0.9999, 0.5759], ["Si", 0.6665, 0.1664, 0.5755], ["Si", 0.8329, 0.4993, 0.5749], ["Si", 0.0003, 0.8336, 0.5748], ["Si", 1.0, 0.3324, 0.5751], ["C", 0.1667, 0.5, 0.5607], ["C", 0.3333, 0.8333, 0.5607], ["C", 0.1667, 1.0, 0.5607], ["C", 0.3333, 0.3333, 0.5607], ["C", 0.5, 0.6667, 0.5607], ["C", 0.5, 0.1667, 0.5607], ["C", 0.6667, 0.5, 0.5607], ["C", 0.8333, 0.8333, 0.5607], ["C", 0.6667, 1.0, 0.5607], ["C", 0.8333, 0.3333, 0.5607], ["C", 0.0, 0.6667, 0.5607], ["C", 0.0, 0.1667, 0.5607], ["Si", 0.1667, 0.5, 0.5169], ["Si", 0.3333, 0.8333, 0.5169], ["Si", 0.1667, 1.0, 0.5169], ["Si", 0.3333, 0.3333, 0.5169], ["Si", 0.5, 0.6667, 0.5169], ["Si", 0.5, 0.1667, 0.5169], ["Si", 0.6667, 0.5, 0.5169], ["Si", 0.8333, 0.8333, 0.5169], ["Si", 0.6667, 1.0, 0.5169], ["Si", 0.8333, 0.3333, 0.5169], ["Si", 0.0, 0.6667, 0.5169], ["Si", 0.0, 0.1667, 0.5169], ["C", 0.1667, 0.6667, 0.5023], ["C", 0.3333, 0.0, 0.5023], ["C", 0.1667, 0.1667, 0.5023], ["C", 0.3333, 0.5, 0.5023], ["C", 0.5, 0.8333, 0.5023], ["C", 0.5, 0.3333, 0.5023], ["C", 0.6667, 0.6667, 0.5023], ["C", 0.8333, 0.0, 0.5023], ["C", 0.6667, 0.1667, 0.5023], ["C", 0.8333, 0.5, 0.5023], ["C", 0.0, 0.8333, 0.5023], ["C", 0.0, 0.3333, 0.5023], ["Si", 0.1667, 0.6667, 0.4587], ["Si", 0.3333, 0.0, 0.4587], ["Si", 0.1667, 0.1667, 0.4587], ["Si", 0.3333, 0.5, 0.4587], ["Si", 0.5, 0.8333, 0.4587], ["Si", 0.5, 0.3333, 0.4587], ["Si", 0.6667, 0.6667, 0.4587], ["Si", 0.8333, 0.0, 0.4587], ["Si", 0.6667, 0.1667, 0.4587], ["Si", 0.8333, 0.5, 0.4587], ["Si", 0.0, 0.8333, 0.4587], ["Si", 0.0, 0.3333, 0.4587], ["C", 1.0, 0.5, 0.4443], ["C", 0.1667, 0.8333, 0.4443], ["C", 0.0, 0.0, 0.4443], ["C", 0.1667, 0.3333, 0.4443], ["C", 0.3333, 0.6667, 0.4443], ["C", 0.3333, 0.1667, 0.4443], ["C", 0.5, 0.5, 0.4443], ["C", 0.6667, 0.8333, 0.4443], ["C", 0.5, 1.0, 0.4443], ["C", 0.6667, 0.3333, 0.4443], ["C", 0.8333, 0.6667, 0.4443], ["C", 0.8333, 0.1667, 0.4443], ["Si", 1.0, 0.5, 0.4005], ["Si", 0.1667, 0.8333, 0.4005], ["Si", 0.0, 0.0, 0.4005], ["Si", 0.1667, 0.3333, 0.4005], ["Si", 0.3333, 0.6667, 0.4005], ["Si", 0.3333, 0.1667, 0.4005], ["Si", 0.5, 0.5, 0.4005], ["Si", 0.6667, 0.8333, 0.4005], ["Si", 0.5, 1.0, 0.4005], ["Si", 0.6667, 0.3333, 0.4005], ["Si", 0.8333, 0.6667, 0.4005], ["Si", 0.8333, 0.1667, 0.4005], ["C", 0.1667, 0.6667, 0.386], ["C", 0.3333, 0.0, 0.386], ["C", 0.1667, 0.1667, 0.386], ["C", 0.3333, 0.5, 0.386], ["C", 0.5, 0.8333, 0.386], ["C", 0.5, 0.3333, 0.386], ["C", 0.6667, 0.6667, 0.386], ["C", 0.8333, 0.0, 0.386], ["C", 0.6667, 0.1667, 0.386], ["C", 0.8333, 0.5, 0.386], ["C", 0.0, 0.8333, 0.386], ["C", 0.0, 0.3333, 0.386], ["H", 0.1667, 0.6667, 0.3612], ["H", 0.3333, 0.0, 0.3612], ["H", 0.1667, 0.1667, 0.3612], ["H", 0.3333, 0.5, 0.3612], ["H", 0.5, 0.8333, 0.3612], ["H", 0.5, 0.3333, 0.3612], ["H", 0.6667, 0.6667, 0.3612], ["H", 0.8333, 0.0, 0.3612], ["H", 0.6667, 0.1667, 0.3612], ["H", 0.8333, 0.5, 0.3612], ["H", 0.0, 0.8333, 0.3612], ["H", 0.0, 0.3333, 0.3612], ["Si", 0.9981, 0.5026, 0.0], ["Si", 0.1655, 0.8368, 0.9986], ["Si", 0.9969, 0.0035, 0.0001], ["Si", 0.1677, 0.3336, 0.0009], ["Si", 0.3322, 0.6667, 0.9978], ["Si", 0.334, 0.1659, 0.9998], ["Si", 0.4983, 0.5009, 0.001], ["Si", 0.6671, 0.8381, 0.9997], ["Si", 0.5038, 0.0028, 0.9994], ["Si", 0.6647, 0.3366, 0.0001], ["Si", 0.8347, 0.6695, 0.0002], ["Si", 0.837, 0.1749, 0.0007], ["C", 0.1667, 0.6698, 0.0128], ["C", 0.334, 1.0, 0.0137], ["C", 0.1669, 0.166, 0.0143], ["C", 0.3334, 0.5028, 0.0146], ["C", 0.4984, 0.8334, 0.0138], ["C", 0.4984, 0.3341, 0.0148], ["C", 0.6674, 0.6693, 0.0138], ["C", 0.8325, 0.0043, 0.0147], ["C", 0.6673, 0.1711, 0.0142], ["C", 0.8322, 0.5018, 0.0146], ["C", 0.0001, 0.8367, 0.0142], ["C", 0.003, 0.3391, 0.0151], ["Si", 0.1671, 0.6673, 0.0574], ["Si", 0.3331, 0.9995, 0.0577], ["Si", 0.1667, 0.1661, 0.058], ["Si", 0.3333, 0.5009, 0.0581], ["Si", 0.4992, 0.8328, 0.0576], ["Si", 0.4995, 0.3331, 0.0583], ["Si", 0.6668, 0.6672, 0.0579], ["Si", 0.833, 0.0006, 0.0581], ["Si", 0.6666, 0.1674, 0.0579], ["Si", 0.833, 0.5, 0.0582], ["Si", 0.0002, 0.834, 0.0579], ["Si", 0.0006, 0.3346, 0.0583], ["C", 0.1667, 0.5, 0.0726], ["C", 0.3333, 0.8333, 0.0726], ["C", 0.1667, 1.0, 0.0726], ["C", 0.3333, 0.3333, 0.0726], ["C", 0.5, 0.6667, 0.0726], ["C", 0.5, 0.1667, 0.0726], ["C", 0.6667, 0.5, 0.0726], ["C", 0.8333, 0.8333, 0.0726], ["C", 0.6667, 1.0, 0.0726], ["C", 0.8333, 0.3333, 0.0726], ["C", 0.0, 0.6667, 0.0726], ["C", 0.0, 0.1667, 0.0726], ["Si", 0.1667, 0.5, 0.1164], ["Si", 0.3333, 0.8333, 0.1164], ["Si", 0.1667, 1.0, 0.1164], ["Si", 0.3333, 0.3333, 0.1164], ["Si", 0.5, 0.6667, 0.1164], ["Si", 0.5, 0.1667, 0.1164], ["Si", 0.6667, 0.5, 0.1164], ["Si", 0.8333, 0.8333, 0.1164], ["Si", 0.6667, 1.0, 0.1164], ["Si", 0.8333, 0.3333, 0.1164], ["Si", 0.0, 0.6667, 0.1164], ["Si", 0.0, 0.1667, 0.1164], ["C", 0.1667, 0.6667, 0.1309], ["C", 0.3333, 0.0, 0.1309], ["C", 0.1667, 0.1667, 0.1309], ["C", 0.3333, 0.5, 0.1309], ["C", 0.5, 0.8333, 0.1309], ["C", 0.5, 0.3333, 0.1309], ["C", 0.6667, 0.6667, 0.1309], ["C", 0.8333, 0.0, 0.1309], ["C", 0.6667, 0.1667, 0.1309], ["C", 0.8333, 0.5, 0.1309], ["C", 0.0, 0.8333, 0.1309], ["C", 0.0, 0.3333, 0.1309], ["Si", 0.1667, 0.6667, 0.1746], ["Si", 0.3333, 0.0, 0.1746], ["Si", 0.1667, 0.1667, 0.1746], ["Si", 0.3333, 0.5, 0.1746], ["Si", 0.5, 0.8333, 0.1746], ["Si", 0.5, 0.3333, 0.1746], ["Si", 0.6667, 0.6667, 0.1746], ["Si", 0.8333, 0.0, 0.1746], ["Si", 0.6667, 0.1667, 0.1746], ["Si", 0.8333, 0.5, 0.1746], ["Si", 0.0, 0.8333, 0.1746], ["Si", 0.0, 0.3333, 0.1746], ["C", 1.0, 0.5, 0.189], ["C", 0.1667, 0.8333, 0.189], ["C", 0.0, 0.0, 0.189], ["C", 0.1667, 0.3333, 0.189], ["C", 0.3333, 0.6667, 0.189], ["C", 0.3333, 0.1667, 0.189], ["C", 0.5, 0.5, 0.189], ["C", 0.6667, 0.8333, 0.189], ["C", 0.5, 1.0, 0.189], ["C", 0.6667, 0.3333, 0.189], ["C", 0.8333, 0.6667, 0.189], ["C", 0.8333, 0.1667, 0.189], ["Si", 1.0, 0.5, 0.2327], ["Si", 0.1667, 0.8333, 0.2327], ["Si", 0.0, 0.0, 0.2327], ["Si", 0.1667, 0.3333, 0.2327], ["Si", 0.3333, 0.6667, 0.2327], ["Si", 0.3333, 0.1667, 0.2327], ["Si", 0.5, 0.5, 0.2327], ["Si", 0.6667, 0.8333, 0.2327], ["Si", 0.5, 1.0, 0.2327], ["Si", 0.6667, 0.3333, 0.2327], ["Si", 0.8333, 0.6667, 0.2327], ["Si", 0.8333, 0.1667, 0.2327], ["C", 0.1667, 0.6667, 0.2473], ["C", 0.3333, 0.0, 0.2473], ["C", 0.1667, 0.1667, 0.2473], ["C", 0.3333, 0.5, 0.2473], ["C", 0.5, 0.8333, 0.2473], ["C", 0.5, 0.3333, 0.2473], ["C", 0.6667, 0.6667, 0.2473], ["C", 0.8333, 0.0, 0.2473], ["C", 0.6667, 0.1667, 0.2473], ["C", 0.8333, 0.5, 0.2473], ["C", 0.0, 0.8333, 0.2473], ["C", 0.0, 0.3333, 0.2473], ["H", 0.1667, 0.6667, 0.272], ["H", 0.3333, 0.0, 0.272], ["H", 0.1667, 0.1667, 0.272], ["H", 0.3333, 0.5, 0.272], ["H", 0.5, 0.8333, 0.272], ["H", 0.5, 0.3333, 0.272], ["H", 0.6667, 0.6667, 0.272], ["H", 0.8333, 0.0, 0.272], ["H", 0.6667, 0.1667, 0.272], ["H", 0.8333, 0.5, 0.272], ["H", 0.0, 0.8333, 0.272], ["H", 0.0, 0.3333, 0.272], ["O", 0.0346, 0.0155, 0.8462], ["O", 0.3488, 0.1666, 0.9615], ["O", 0.8486, 0.6716, 0.9619], ["O", 0.6244, 0.9803, 0.7252], ["O", 0.0613, 0.5311, 0.7262], ["O", 0.8099, 0.8369, 0.9083], ["O", 0.8654, 0.3596, 0.9062], ["O", 0.8203, 0.2513, 0.7305], ["O", 0.6724, 0.8701, 0.78], ["Zr", 0.985, 0.6405, 0.7005], ["O", 0.993, 0.4855, 0.6704], ["O", 0.1318, 0.6819, 0.7837], ["O", 0.3961, 0.5394, 0.8042], ["O", 0.3342, 0.1456, 0.6715], ["Zr", 0.8443, 0.8817, 0.8117], ["Zr", 0.7716, 0.6808, 0.8762], ["Zr", 0.1585, 0.171, 0.8784], ["O", 0.9864, 0.5054, 0.9615], ["O", 0.6073, 0.5163, 0.8477], ["O", 0.3751, 0.7783, 0.8194], ["O", 0.5863, 0.672, 0.7212], ["O", 0.1536, 0.0007, 0.9042], ["O", 0.79, 0.5603, 0.7217], ["O", 0.1078, 0.5198, 0.8735], ["O", 0.851, 0.1943, 0.9636], ["Zr", 0.4086, 0.3801, 0.8286], ["O", 0.6624, 0.3318, 0.6721], ["O", 0.0849, 0.3235, 0.7511], ["Zr", 0.7816, 0.0731, 0.759], ["O", 0.8962, 0.7144, 0.8368], ["O", 0.5418, 0.2327, 0.7261], ["O", 0.3104, 0.338, 0.9086], ["O", 0.041, 0.8289, 0.7213], ["O", 0.6973, 0.1153, 0.8563], ["La", 0.8306, 0.8395, 0.7054], ["O", 0.4126, 0.6641, 0.8718], ["O", 0.0475, 0.4203, 0.818], ["O", 0.7092, 0.8298, 0.8492], ["Zr", 0.0185, 0.3402, 0.7038], ["Zr", 0.9221, 0.3343, 0.8611], ["O", 0.9341, 0.6748, 0.9028], ["Zr", 0.0233, 0.4658, 0.7732], ["O", 0.5481, 0.8998, 0.9033], ["O", 0.0344, 0.9393, 0.7876], ["O", 0.6504, 0.5187, 0.9103], ["O", 0.7253, 0.6655, 0.7894], ["La", 0.1818, 0.9317, 0.8303], ["O", 0.1556, 0.8123, 0.6701], ["O", 0.9837, 0.9974, 0.962], ["O", 0.237, 0.3646, 0.8506], ["Zr", 0.9917, 0.8565, 0.9331], ["O", 0.5539, 0.3116, 0.8082], ["O", 0.0173, 0.9925, 0.6719], ["O", 0.6478, 0.8325, 0.6713], ["O", 0.6608, 0.3539, 0.9616], ["Zr", 0.5372, 0.8774, 0.8564], ["O", 0.3438, 0.1851, 0.8528], ["Zr", 0.2561, 0.5652, 0.8392], ["O", 0.3956, 0.6988, 0.7494], ["O", 0.8361, 0.1855, 0.6728], ["Zr", 0.4647, 0.3324, 0.9323], ["O", 0.1494, 0.3312, 0.6726], ["O", 0.2816, 0.2372, 0.7933], ["O", 0.1698, 0.3284, 0.9638], ["O", 0.5141, 0.0073, 0.9619], ["Zr", 0.7576, 0.514, 0.8128], ["La", 0.3648, 0.9641, 0.9234], ["O", 0.3348, 0.6701, 0.6714], ["Zr", 0.5898, 0.4475, 0.7085], ["O", 0.3338, 0.8874, 0.725], ["La", 0.5191, 0.6778, 0.9267], ["Zr", 0.4723, 0.7862, 0.7041], ["Zr", 0.2318, 0.9843, 0.703], ["Zr", 0.54, 0.638, 0.7679], ["O", 0.9123, 0.1004, 0.7958], ["O", 0.41, 0.9798, 0.8612], ["O", 0.7729, 0.3907, 0.8492], ["Zr", 0.4331, 0.2154, 0.7668], ["O", 0.524, 0.2118, 0.9031], ["O", 0.4942, 0.4953, 0.9629], ["O", 0.2442, 0.1208, 0.7388], ["O", 0.83, 0.4278, 0.7817], ["O", 0.503, 0.9899, 0.6716], ["La", 0.1192, 0.4331, 0.9277], ["Zr", 0.5564, 0.199, 0.8584], ["O", 0.8451, 0.6682, 0.6691], ["O", 0.5049, 0.4877, 0.6714], ["Zr", 0.3285, 0.8204, 0.7716], ["O", 0.9238, 0.0517, 0.7351], ["O", 0.3287, 0.6569, 0.9591], ["Zr", 0.098, 0.1379, 0.7684], ["O", 0.3788, 0.0201, 0.7874], ["O", 0.995, 0.2121, 0.8894], ["La", 0.7818, 0.0527, 0.9242], ["O", 0.6675, 0.8431, 0.9619], ["Zr", 0.8229, 0.4926, 0.9318], ["O", 0.1579, 0.8457, 0.9599], ["O", 0.4995, 0.4311, 0.7523], ["Zr", 0.6516, 0.1611, 0.6989]]}, "definitions": "The barrier for holes is the channel's valence edge less the insulator's, and that for electrons is the insulator's conduction edge less the channel's. By our own rule, the glass's valence edge passes over one filled level for every 20 anions, which in oxides usually puts it 0.2 to 0.7 eV under the highest, and with nitrogen can put it further. Its conduction edge passes over up to as many empty levels that are spread over fewer than ten atoms.", "run_times": ["r²SCAN and HSE06 on the channel's crystal (8 atoms): 8 s on 16 vCPUs (Intel Xeon).", "melt, quench and vibrations of the glass with PET-MAD, 6 runs (87 atoms): 1,608 to 2,473 s each on 4 vCPUs (AMD EPYC).", "r²SCAN relaxation of the glass in the DFT code, 6 runs (87 atoms): 138 to 310 s each on 16 vCPUs (AMD EPYC, Intel Xeon).", "levels of the glass in the DFT code, once with HSE06 and twice with dielectric-dependent PBE0, 6 runs (87 atoms): 218 to 367 s each on 16 vCPUs (AMD EPYC, Intel Xeon).", "melt and quench of the insulator on the channel with PET-MAD, 10 runs (267 atoms): 582 to 2,076 s each on 16 vCPUs (AMD EPYC, Intel Xeon).", "r²SCAN relaxation of the stack in the DFT code, 10 runs (363 atoms): 183 to 547 s each on 16 vCPUs (Intel Xeon)."]}